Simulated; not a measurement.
{"formula": "NiI2", "space_group": "R-3m", "property": "the electronic and static permittivities, Born charges and optical vibrations at Γ", "method": {"name": "the dielectric response, starting from the crystal as relaxed in PBE", "program": "our DFT code", "run_in": "PBE", "as_run": ["Our DFT code calculated the response to a field and the vibrations at Γ by perturbation theory in PBE, for the relaxed crystal, in its magnetic order."], "by_quantity": ["birefringence: PBE, of the electrons alone, at long wavelengths; in size", "refractive index: PBE, of the electrons alone, at long wavelengths"], "in_general": "Perturbation theory gives the electronic permittivity and, except in most magnets, the Born charges. Where it can't take the ground state's functional, another stands in. Harmonic vibrations give the ions' part. Against measurements, r²SCAN's electronic permittivity was typically 5% off (HSE06's 2%), at worst 31% high or 66% low, and the top frequency 3%. Across 120 crystals, r²SCAN's static permittivity was typically 4% off below 20, and 21% above. Our DFT code gives the electrons' response and force constants. A repeat uses VASP. Our own scripts take slopes where runs give only forces or Berry phases, impose symmetry and sum rules, find the modes, and apply Gonze and Lee's formulas.", "caveats": ["In our tests r²SCAN's ε∞ was 7% above measurement in GaAs, but 29% in Cu₂O, whose band edge has d states."]}, "notes": ["Our DFT code calculated the response to a field and the vibrations at Γ by perturbation theory in PBE, for the relaxed crystal, in its magnetic order."], "caution": "Some of these results are doubtful; see the notes after them.", "values": {"electronic_permittivity": 7.78, "static_permittivity": 8.8, "refractive_index": 2.789, "birefringence": 0.749, "lowest_optical_vibration_at_Γ_in_cm⁻¹": 72, "highest_vibration_at_Γ_without_the_longitudinal_shift_in_cm⁻¹": 161, "highest_vibration_at_Γ_with_the_longitudinal_shift_in_cm⁻¹": 163}, "structure": {"cell": {"a": 3.965, "c": 21.544}, "sites": [["Ni", "3a", 0, 0, 0], ["I", "6c", 0, 0, 0.2633]], "relaxed_in": "PBE", "starting_structure": "a calculated one from the Materials Project"}, "notes_on_the_results": {"notes": ["Electronic permittivity ε∞, with the ions held: 9.10 in the plane of a and b and 5.14 along c, with a mean of 7.78. Well below the gap and above the vibrations, the mean gives a refractive index of 2.789, and the birefringence is 0.749, with the lower index for a field along c. In PBE, whose gaps are usually too narrow, the least direct gap is only 0.58 eV, so the index and the figures that follow from it may be too large. In our tests r²SCAN's ε∞ was 7% above measurement in GaAs, but 29% in Cu₂O, whose band edge has d states.", "Born charges in e, as means over directions: Ni +1.31 (principal values +0.48, +1.72 and +1.72), I −0.65 (principal values −0.86, −0.86 and −0.24).", "Static permittivity, with the ions free and the cell held: 10.6 in the plane of a and b and 5.23 along c, with a mean of 8.84. Of the 1.06 that the ions add to the mean, 1.03 comes from the vibration at 142 cm⁻¹ (kinetic energy 81% Ni and 19% I). The polar vibrations' mean frequency, weighted by what each adds and taken over inverse squares, is 143 cm⁻¹.", "Optical vibrations at Γ, without the longitudinal shift, in cm⁻¹: 72 (×2), 117, 142* (×2), 161*. Those marked * are infrared-active. The lowest one's kinetic energy is 100% I, and the highest one's 81% Ni and 19% I. With the field that a long polar wave brings, the highest frequency in any direction is 163 cm⁻¹."], "on_the_method": {"caveats": ["In PBE, whose gaps are usually too narrow, the least direct gap is only 0.58 eV, so the index and the figures that follow from it may be too large."]}}, "run_times": {"this_calculation": ["Our DFT code, PBE DFPT Γ-point phonons, permittivity and Born charges with their ground state (6 atoms, 200 k-points, 200-point k-mesh for the field's response in a reduced basis, spin-polarised): 4.0 min on 16 vCPUs (AMD EPYC)."]}}